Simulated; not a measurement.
{"formula": "AgInO2", "space_group": "R-3m", "property": "point defect", "of": {"defect": "Ag on In's site"}, "method": {"name": "HSE06 supercell at one k-point, with the atoms held where r²SCAN left them after a search in PBEsol, and corrected for its size", "program": "VASP 6.6.1, with our DFT code for the band gap and the permittivities, and pydefect 0.10.1 for the correction", "known_error": "This sort of defect wasn't checked systematically, but donors' levels deeper than 0.1 eV were 0.3 eV from measured ones on average, and anion vacancies' 0.5 eV."}, "notes": ["Charges from +2 to −4 were calculated, in a supercell of 64 atoms whose images lie 9.9 Å apart. There, at one k-point, VASP relaxed 19 defect structures with PBEsol, and then, with r²SCAN, the best at each charge that the defect held. A relaxation stops, often at its first step in the second functional, once it is predicted to gain under 4 meV more in the first or 8 meV in the second, and that gain is counted. One that runs out of steps may have up to 50 meV left. The size correction (after Kumagai and Oba) uses a static permittivity of 7.4 to 9.0 by axis.", "Where Ag has a partly filled d or f shell, its levels are less sure, since its structures and spins are r²SCAN's, and a hybrid too can misplace such a shell.", "Each charge's spin was chosen in PBEsol, at a k-point that splits degenerate levels, so a higher one may be the true one. Only the nearest neighbours are listed, so longer bonds may be left out.", "The remaining notes are on the crystal's structure and ground state.", "r²SCAN puts Cu's and Ag's filled d levels too high, so such a compound's gap is typically 0.8 to 1.5 eV too narrow, and can close."], "values": {"host_band_gap_eV": 1.62, "stable_charges": [0, -1], "transition_levels": [{"charges": "0/-1", "above_valence_band_eV": 1.04, "below_conduction_band_eV": 0.58}]}, "structure": {"cell": {"a": 3.284, "c": 18.951}, "sites": [["Ag", "3a", 0, 0, 0], ["In", "3b", 0, 0, 0.5], ["O", "6c", 0, 0, 0.11]], "relaxed_in": "r²SCAN", "starting_structure": "a measured one from the Crystallography Open Database"}, "ground_state": {"method": "r²SCAN", "program": "our DFT code", "energy_above_hull_meV_per_atom": 0, "magnetic_order": "none"}, "notes_on_the_results": {"notes": ["VASP then ran HSE06 on four of the defect's structures and on the perfect cell, with the atoms held. Those are the states that were stable in r²SCAN or might become so, and the hybrid hasn't tested any other charge. The valence-band top is the perfect cell's highest level, moved by r²SCAN's step from its k-point to the true top, and the gap of 1.6 eV is HSE06's by our DFT code.", "As the Fermi level rises through the gap, the defect's charge goes from 0 to −1. (0/−1) lies 1.04 eV above the valence-band top and 0.58 eV below the conduction-band bottom. No positive state was found to be stable in the gap (though the crossing (+1/0) lies only 0.04 eV inside the valence band).", "Counting from the valence-band top, the study from r²SCAN's energies, in the same gap, has (+2/+1) at 0.07 eV; (+1/0) at 0.48 eV; (0/−1) at 1.34 eV.", "At a charge of −1, with one unpaired electron and 48% of the atoms' spin on one Ag, it has 6 O at 2.21 to 2.44 Å, where In had 6 O at 2.18 Å. At a charge of 0, with two unpaired electrons and 36% of the atoms' spin on one Ag, it has 6 O at 2.20 Å, where In had 6 O at 2.18 Å."]}, "run_times": {"this_property": ["Our DFT code, r²SCAN single point (4 atoms, 196 k-points): 3 s on 4 vCPUs (AMD EPYC).", "Our DFT code, HSE06 single point with band energies (4 atoms, 256 k-points, bands at 3 k-points): 82 s on 16 vCPUs (Intel Xeon).", "Our DFT code, r²SCAN single point with band energies (4 atoms, 432 k-points, bands at 4 k-points): 4 s on 4 vCPUs (Intel Xeon).", "Our DFT code, r²SCAN DFPT Γ-point phonons, permittivity and Born charges with their ground state (4 atoms, 256 k-points, 256-point k-mesh for the field's response in a reduced basis): 5.4 min on 4 vCPUs (Intel Xeon).", "pydefect, finite-size charge corrections, 22 runs: 2 to 3 s each on 4 vCPUs (AMD EPYC), summing to 49 s.", "Its runs, timed or not, include those on the perfect crystal, and the semilocal search for the defect's structures."]}}